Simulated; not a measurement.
{"formula": "TmHfF7", "space_group": "P2_1", "property": "electric field gradients and quadrupole couplings", "method": {"name": "r²SCAN", "program": "our DFT code", "known_error": "In our tests on 74 crystals, 83 quadrupole couplings of various elements lay typically 10% from the measured ones, and within 25% four times in five, though small ones can be far off."}, "notes": ["The gradients are for atoms at rest. Vzz is the tensor's principal value of largest size. A coupling is the size of eQVzz/h, for the isotope's tabulated quadrupole moment Q (Stone, IAEA, INDC(NDS)-0833, 2021). A site's number counts its element's sites in the structure's order.", "Spin–orbit coupling is left out, which can move the gradients at and beside Hf. In our tests it moved some heavy elements' by next to nothing, and Bi's in Bi₂Se₃ by over half.", "Any hyperfine field from the 4f moments of Tm is left out.", "The remaining notes are on the crystal's structure and ground state.", "Tm is calculated as trivalent, with its 4f electrons held in the core, so their moment and levels are left out. Its PAW file is pslibrary's, regenerated with an added f projector that was set by agreement with VASP.", "Tm's empty 4f level may really lie below the conduction band, and narrow the gap.", "The gap in r²SCAN is usually too narrow, unless a real 4f level lies inside it.", "The ground state's values with spin–orbit coupling are our DFT code's without it, plus the changes that VASP finds in r²SCAN, since our DFT code can't add it with our PAW files that hold 4f electrons in the core."], "caution": "Some of these results are doubtful; see the notes after them.", "structure": {"cell": {"a": 5.931, "b": 5.696, "c": 8.101, "beta": 103.18}, "sites": [["Tm", "2a", 0.151, 0, 0.187], ["Hf", "2a", 0.3172, 0.9939, 0.7264], ["F", "2a", 0.0296, 0.284, 0.0141], ["F", "2a", 0.07, 0.2378, 0.7077], ["F", "2a", 0.0975, 0.7221, 0.7091], ["F", "2a", 0.2673, -0.0016, 0.4745], ["F", "2a", 0.3646, 0.9934, 0.9783], ["F", "2a", 0.4321, 0.2546, 0.2629], ["F", "2a", 0.4271, 0.7318, 0.2541]], "relaxed_in": "r²SCAN", "starting_structure": "a calculated one from the Materials Project"}, "values": {"sites": {"Tm": {"Vzz_1e21_V_per_m2": null}, "Hf": {"Vzz_1e21_V_per_m2": -5.25, "asymmetry": 0.87, "Vzz_axis": "towards a neighbouring F", "isotope": "177Hf", "quadrupole_coupling_size_MHz": 428, "highest_NQR_line_MHz": 84.2}, "F1": {"Vzz_1e21_V_per_m2": 5.68, "asymmetry": 0.61}, "F2": {"Vzz_1e21_V_per_m2": 5.78, "asymmetry": 0.39}, "F3": {"Vzz_1e21_V_per_m2": 6.05, "asymmetry": 0.27}, "F4": {"Vzz_1e21_V_per_m2": 6.29, "asymmetry": 0.03}, "F5": {"Vzz_1e21_V_per_m2": 5.27, "asymmetry": 0.22}, "F6": {"Vzz_1e21_V_per_m2": 6.27, "asymmetry": 0.12}, "F7": {"Vzz_1e21_V_per_m2": 6.42, "asymmetry": 0.2}}}, "ground_state": {"method": "r²SCAN", "program": "our DFT code", "energy_above_hull_meV_per_atom": 12, "magnetic_order_without_4f_moments": "none"}, "notes_on_the_results": {"notes": ["In 10²¹ V/m², Vzz comes out as +10.8 (asymmetry 0.33) at Tm. That isn't given as a value, since the 4f electrons are frozen as a round shell, which leaves out their own gradient.", "Where the asymmetry is near 1, Vzz's sign and axis say little."]}, "run_times": {"this_property": ["Our DFT code, r²SCAN single point with electric field gradients (18 atoms, 160 k-points): 24 s on 16 vCPUs (Intel Xeon)."]}}